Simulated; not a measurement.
{"formula": "BaNdCuO2(BO3)", "space_group": "P4bm", "property": "dielectric response", "method": {"name": "r²SCAN finite displacements for the vibrations and the Born charges, by forces and Berry phases, and HSE06 perturbation theory for the electronic permittivity, at 0 K, in its magnetic order", "program": "our DFT code", "known_error": "In our tests of this method on magnetic insulators in which HSE06 gave a value, most of them with a U, the electronic permittivity was typically 5% from the measured one (12 crystals, whose mean errors reached 10%), and the static one typically 7% (15, many measured at room temperature, whose mean errors reached 21%), but no tested crystal had 4f in the core."}, "notes": ["Perturbation theory here doesn't take r²SCAN with spin, so the electronic permittivity is HSE06's, on the same structure.", "The indices and the reflectance, at normal incidence, hold well below the gap and above the vibrations, and the polarisability is by Clausius and Mossotti's relation. A single permittivity is a mean over directions, and the single index and the reflectance follow from the mean electronic permittivity. The principal indices are listed lowest first, and the birefringence is their spread.", "Tensors have x along a and y in the plane of a and b, and a Born tensor is that of the atom at its site's listed position, with a row for each direction of the field. An element's sites are numbered in the structure's order.", "The listed frequencies are harmonic, at Γ and transverse, with each degenerate set given once. Stability away from Γ wasn't calculated.", "The static permittivity is for a cell that keeps its shape, so it leaves out any part from a piezoelectric strain.", "The remaining notes are on the crystal's structure and ground state.", "Nd is calculated as trivalent, with its 4f electrons held in the core, so their moment and levels are left out. Its PAW file is pslibrary's, regenerated with an added f projector that was set by agreement with VASP.", "r²SCAN can choose the wrong magnetic order, or give one to a crystal that really has none."], "caution": "Some of these results are doubtful; see the notes after them.", "values": {"static_permittivity": 15.1, "electronic_permittivity": 4.03, "ionic_permittivity": 11.1, "refractive_index": 2.01, "principal_refractive_indices": [1.915, 2.054, 2.054], "birefringence": 0.139, "reflectance_below_the_gap": 0.112, "electronic_polarisability_Å3_per_formula_unit": 13.7, "static_permittivity_tensor": [[14.0, 0, 0], [0, 14.0, 0], [0, 0, 17.3]], "electronic_permittivity_tensor": [[4.22, 0, 0], [0, 4.22, 0], [0, 0, 3.67]], "born_charges_e": [{"site": "Ba", "mean": 2.83, "tensor": [[2.8, -0.03, 0], [0.03, 2.8, 0], [0, 0, 2.89]]}, {"site": "Nd", "mean": 3.95, "tensor": [[4.03, 0.01, 0], [-0.01, 4.03, 0], [0, 0, 3.79]]}, {"site": "Cu", "mean": 1.99, "tensor": [[2.45, -0.03, 0], [-0.03, 2.45, 0], [0, 0, 1.08]]}, {"site": "B", "mean": 2.29, "tensor": [[1.89, -1.04, 0], [-1.04, 1.89, 0], [0, 0, 3.08]]}, {"site": "O1", "mean": -2.2, "tensor": [[-1.8, 0.08, 0], [0.08, -1.8, 0], [0, 0, -3.0]]}, {"site": "O2", "mean": -2.16, "tensor": [[-2.16, -0.16, 0.43], [-0.16, -2.16, 0.43], [0.43, 0.43, -2.17]]}, {"site": "O3", "mean": -2.27, "tensor": [[-2.53, -0.39, -0.02], [-0.39, -2.53, -0.02], [0.01, 0.01, -1.75]]}], "infrared_active_frequencies_cm-1": [75, 98, 121, 127, 152, 155, 158, 205, 216, 229, 271, 288, 296, 355, 378, 408, 551, 553, 594, 727, 914, 1245, 1250], "permittivity_that_each_adds": [1.01, 0.03, 2.14, 0.12, 0.11, 0.95, 0.74, 0.99, 1.71, 1.08, 0.01, 0.01, 0.31, 0.83, 0.2, 0.04, 0.41, 0.0, 0.01, 0.12, 0.0, 0.13, 0.15], "other_optical_frequencies_cm-1": [69, 141, 159, 177, 183, 244, 283, 368, 485, 542, 579, 922, 1204], "highest_polar_longitudinal_frequency_cm-1": 1329}, "structure": {"cell": {"a": 5.519, "c": 7.502}, "sites": [["Ba", "2a", 0, 0, 0], ["Nd", "2a", 0, 0, 0.4936], ["Cu", "2b", 0.5, 0, 0.2706], ["B", "2b", 0.5, 0, 0.7592], ["O", "2b", 0.5, 0, 0.9438], ["O", "4c", 0.1553, 0.6553, 0.6711], ["O", "4c", 0.2524, 0.7524, 0.287]], "relaxed_in": "r²SCAN", "starting_structure": "a calculated one from the Materials Project"}, "ground_state": {"method": "r²SCAN", "program": "our DFT code", "energy_above_hull_meV_per_atom": 0, "magnetic_order_without_4f_moments": "antiferromagnetic"}, "notes_on_the_results": {"notes": ["Of the 11.1 that the ions add to the mean permittivity, 2.14 comes from the vibration at 121 cm⁻¹ (kinetic energy 60% Ba, 20% Cu and 18% O), 1.71 from that at 216 cm⁻¹ (77% O) and 1.08 from that at 229 cm⁻¹ (54% Nd and 33% O). The lowest vibration that adds 0.1 or more is at 75 cm⁻¹ (53% Ba, 23% Nd and 22% O), and adds 1.01. The polar vibrations' mean frequency, weighted by what each adds and taken over inverse squares, is 148 cm⁻¹.", "The lowest optical vibration's kinetic energy is 81% Ba and 19% Nd, and the highest one's 74% B and 26% O.", "Where the gap without exact exchange is narrow or closed, as it is here, HSE06's electronic permittivity can be far off.", "Whether it has a gap depends on its magnetic state, since it is a metal in at least one other that was tried.", "For comparison, the crystal was relaxed again and calculated wholly in PBEsol, with a U of 7 eV on Cu. Its volume there is 1.6% smaller. Its gap on the k-mesh is then 0.99 eV. That gives a mean electronic permittivity of 5.29 and a static one of 17.7, with the lowest vibration at 66 cm⁻¹. That relaxation, and any run in PBEsol with phonons or Berry phases, count in this record's times, but not in its values.", "The remaining notes are on the crystal's structure and ground state.", "Without a U, the gap in r²SCAN of a compound with moments on an open d shell can be several times too narrow."]}, "run_times": {"this_property": ["Our DFT code, r²SCAN finite-difference Γ-point phonons with their ground state (18 atoms, 96 k-points, spin-polarised): 27 min on 16 vCPUs (AMD EPYC).", "Our DFT code, r²SCAN single point with Berry-phase polarisation, 24 runs (18 atoms, 245 k-points, spin-polarised): 20 to 56 s each on 16 vCPUs (AMD EPYC), summing to 14 min.", "Our DFT code, HSE06 single point (18 atoms, 36 k-points, spin-polarised): 4.3 min on 16 vCPUs (AMD EPYC).", "Our DFT code, HSE06 DFPT permittivity and Born charges with their ground state (18 atoms, 36 k-points, spin-polarised): 16 min on 32 vCPUs (AMD EPYC).", "Our DFT code, PBEsol+U single point, 4 runs (18 atoms, 36 k-points, spin-polarised): from 21 s (light settings) to 39 s on 4 vCPUs (AMD EPYC), summing to 1.9 min.", "Our DFT code, PBEsol+U single point (18 atoms, 245 k-points, spin-polarised): 39 s on 16 vCPUs (AMD EPYC).", "Our DFT code, PBEsol+U search for the lowest filling of the orbitals, 2 runs (18 atoms, 18 k-points, spin-polarised, light settings): 16 to 22 s each on 4 vCPUs (AMD EPYC).", "Our DFT code, PBEsol+U relaxation (18 atoms, 36 k-points, spin-polarised, 9 steps): 3.2 min on 4 vCPUs (AMD EPYC).", "Our DFT code, PBEsol+U single point with band energies, 2 runs (18 atoms, 245 k-points, spin-polarised): 38 s (bands at 31 k-points) and 67 s (bands at 121 k-points) on 16 vCPUs (AMD EPYC).", "Our DFT code, PBEsol+U DFPT Γ-point phonons, permittivity and Born charges with their ground state (18 atoms, 96 k-points, 384-point k-mesh for the field's response in a reduced basis, spin-polarised): 19 min on 16 vCPUs (AMD EPYC).", "Together these used 27 vCPU-hours."]}}